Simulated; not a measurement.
{"formula": "Sm3Tb5N8", "space_group": "R-3m", "property": "refractive index and optical absorption", "method": {"name": "r²SCAN by independent particles, moved to HSE06's gap, without excitons, local fields, phonons or spin–orbit coupling", "program": "our DFT code", "known_error": "We have no test with 4f electrons held in the core, and in our tests on 54 other crystals with direct gaps over 1.2 eV, it missed the refractive index measured below the gap by 3% on average."}, "notes": ["The onsets share the error of HSE06's gap. In our tests on six semiconductors with 4f electrons in the core, HSE06's gap was narrower than the measured one, mostly an edge of absorption, by 0.35 eV on average and by up to 0.6.", "The remaining notes are on the crystal's structure and ground state.", "Sm and Tb are calculated as trivalent, with their 4f electrons held in the core, so those moments and levels are left out. Their PAW files are pslibrary's, regenerated with an added f projector that was set by agreement with VASP.", "Sm's empty 4f level may really lie below the conduction band, and narrow the gap."], "caution": "Some of these results are doubtful; see the notes after them.", "values": {"refractive_index_at_long_wavelengths": 3.35, "electronic_permittivity": 11.2, "refractive_index_at_589_nm": 2.81, "birefringence_at_long_wavelengths": 0.006, "birefringence_at_589_nm": 0.006, "abbe_number": null, "onset_of_direct_absorption_at_1_per_μm_eV": 0.91, "onset_above_band_gap_eV": 0.19, "onset_of_direct_absorption_at_10_per_μm_eV": 1.06, "direct_absorption_at_589_nm_per_μm": 23, "efficiency_of_an_ideal_solar_cell_0.5_μm_thick_by_direct_absorption_percent": 21.4}, "structure": {"cell": {"a": 7.035, "c": 17.235}, "sites": [["Sm", "9d", 0.5, 0, 0.5], ["Tb", "3a", 0, 0, 0], ["Tb", "3b", 0, 0, 0.5], ["Tb", "9e", 0.5, 0, 0], ["N", "6c", 0, 0, 0.2519], ["N", "18h", 0.1654, 0.8346, 0.5846]], "relaxed_in": "r²SCAN", "starting_structure": "a calculated one from the Alexandria database"}, "ground_state": {"method": "r²SCAN", "program": "our DFT code", "energy_above_hull_meV_per_atom": 7, "magnetic_order_without_4f_moments": "none"}, "notes_on_the_results": {"notes": ["Every transition is moved up by 0.47 eV, which makes the least direct gap 0.72 eV, as in HSE06. That is also its band gap.", "The transition across r²SCAN's least direct gap, at Γ, is weak: its Kane energy 2|p|²/m is 0.01 eV, as a mean over polarisations (0.01 across c and 0.02 along c). Several states lie at each end, and the Kane energy is summed over those at one end. The first transition at that point whose mean Kane energy is 1 eV or more lies 0.25 eV higher.", "Up to 8 eV, the mean ε₂, smoothed by 0.1 eV, has a peak of 7.9 at 1.3 eV.", "Light of 589 nm lies above the direct gap, so the index there is the real part of a complex one, which we haven't tested and which can change fast with the wavelength. The mean index doesn't rise from 656 nm to 486, where it is 2.91 and 2.67, so it has no Abbe number.", "Sunlight (AM1.5G) offers 59.5 mA/cm² above the band gap of 0.72 eV, of which a film 500 nm thick on a mirror, with no reflection at its front, absorbs 52.6. With only the radiative loss of a perfect absorber with that gap, a film's efficiency would be 21.4%. That is as uncertain as the absorption near the edge.", "The shift exceeds the gap that it corrects, so the strength of the absorption near the edge is uncertain. The 4f electrons of Sm and Tb are held in the core, so every transition from or to them is missing, and the real crystal can absorb light below these onsets.", "The remaining notes are on the crystal's structure and ground state.", "In r²SCAN, a gap as narrow as this crystal's is often half the real one, or less."]}, "run_times": {"this_property": ["Our DFT code, HSE06 single point (16 atoms, 4×4×4 k-mesh): 71 s on 16 vCPUs (Intel Xeon).", "Our DFT code, HSE06 single point with band energies (16 atoms, 4×4×4 k-mesh, bands at 3 k-points): 4.7 min on 16 vCPUs (Intel Xeon).", "Our DFT code, r²SCAN single point with independent-particle optics (16 atoms, 5×5×5 k-mesh, 156 bands, k·p interpolation between the k-points): 98 s on 4 vCPUs (Intel Xeon).", "Our DFT code, r²SCAN single point with independent-particle optics (16 atoms, 5×5×5 k-mesh, 1 k-point for the optics, 60 empty bands): 28 s on 4 vCPUs (Intel Xeon).", "Together these used 1.7 vCPU-hours."]}}